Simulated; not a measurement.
{"formula": "C12H12CdO6", "space_group": "C222_1", "property": "spin–orbit splittings at the band edges", "method": {"name": "r²SCAN with spin–orbit coupling", "program": "dft", "known_error": "In our tests on 11 semiconductors with no atom heavier than tellurium, r²SCAN's split-off energies were typically 5% under the measured ones (in Carrier and Wei, arXiv:cond-mat/0403409), while its gaps are usually too narrow, and its spin splittings have had only one test against measurement (Sakano et al., arXiv:1205.3005)."}, "notes": ["The bands, and so the gap, were made self-consistent with spin–orbit coupling, with no atom moved.", "Coordinates of k are in the reciprocal axes of the conventional cell.", "The remaining notes are on the crystal's structure and ground state.", "The gap in r²SCAN+rVV10 is typically 20 to 30% too narrow, by our tests."], "values": {"r²SCAN_gap_without_the_coupling_eV": 2.62, "r²SCAN_gap_with_the_coupling_eV": 2.62, "valence_top_at": "near k = (0.33, 1, 0)", "conduction_bottom_at": "zone-boundary point k = (0, 1, 0)", "valence_spin_splitting_meV": 0, "conduction_spin_splitting_meV": 0, "conduction_spin_splitting_coefficient_α_eV_Å": "under 0.05"}, "structure": {"cell": {"a": 5.301, "b": 11.944, "c": 18.609}, "sites": [["Cd", "4a", 0.0508, 0, 0], ["H", "4b", 0, 0.5374, 0.25], ["H", "4b", 0, 0.951, 0.25], ["H", "8c", 0.0661, 0.2276, 0.1241], ["H", "8c", 0.0055, 0.4299, 0.5696], ["H", "8c", 0.1406, 0.3141, 0.5462], ["H", "8c", 0.1751, 0.4549, 0.3406], ["H", "8c", 0.2115, 0.1379, 0.3294], ["C", "4b", 0, 0.628, 0.25], ["C", "4b", 0, 0.8599, 0.25], ["C", "8c", 0.0377, 0.3174, 0.1242], ["C", "8c", 0.1649, 0.3147, 0.7945], ["C", "8c", 0.1684, 0.1974, 0.7948], ["C", "8c", 0.1528, 0.3644, 0.339], ["C", "8c", 0.2245, 0.3803, 0.0826], ["O", "8c", 0.1259, 0.173, 0.5418], ["O", "8c", 0.1667, 0.3948, 0.5562], ["O", "8c", 0.2416, 0.4867, 0.0877]], "relaxed_in": "r²SCAN+rVV10", "starting_structure": "a measured one from the Crystallography Open Database"}, "ground_state": {"method": "r²SCAN+rVV10", "program": "dft", "energy_above_hull_meV_per_atom": 153, "magnetic_order": "none"}, "notes_on_the_results": {"notes": ["Without the coupling, neither edge is a threefold level that lies clear of the other bands, so no split-off energy is given.", "Spins at the valence edge: the band's two branches lie within 1 meV of each other. The edge is a valley away from the k-points at which time reversal makes them meet, so it has no linear coefficient.", "Spins at the conduction edge: the band's two branches lie within 1 meV of each other. Near the zone-boundary point k = (0, 1, 0) they have no splitting that is linear in k, or one with a coefficient under 0.05 eV Å.", "The remaining notes are on the crystal's structure and ground state.", "Its volume ends 6% smaller than in the measured structure from which it began. The calculation leaves out thermal and zero-point expansion."]}, "run_times": {"this_property": ["r²SCAN single point, 2 runs (62 atoms): 15 s (24 k-points) and 30 s (96 k-points) on 16 vCPUs (AMD EPYC).", "r²SCAN single point with band energies, 3 runs (62 atoms, 24 k-points): from 24 s (bands at 15 k-points) to 54 s (bands at 35 k-points) on 16 vCPUs (AMD EPYC), summing to 1.9 min.", "r²SCAN+SOC single point with band energies (62 atoms, 24 k-points, with a search for the band edges over many further k-points): 2.7 min on 16 vCPUs (AMD EPYC).", "Together these used 85 vCPU-minutes."]}}